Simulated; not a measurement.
{"formula": "NaNi(SO4)F", "space_group": "C2/c", "property": "orbital make-up of the electronic states", "method": {"name": "r²SCAN+U (U = 2.4 eV on Ni), with Löwdin's projections of the states", "program": "our DFT code", "known_error": "In our tests on eleven compounds of Cr to Ni, VASP's U, which acts on other orbitals than our DFT code's, gave the d states 1 to 9 points more of the valence edge, in one made the lowest empty state another band's, and moved the d states' centre up by up to 0.4 eV and the anion's p down by up to 0.6 in the five where those were compared, while another choice of orbitals often changes a share by 10 to 60% of itself."}, "notes": ["Our DFT code projects the states on free atoms' orbitals, made orthogonal by Löwdin's method, and our own script averages over energy, so counts and shares are approximate.", "A shell's centre is the mean energy of the middle 80% of its filled states, over all its element's atoms, and its marks are the means around their 10% and 90% points. Its count includes its share of the bonds, so a formally empty shell has one too.", "What a shell has below the lowest energy that is counted, as in the 2s bands of N, O and F, is left out, so its count can be short.", "Energies are from the valence-band top, and states are counted down to −12 eV. A shell may have gaps between its marks, so its centre is a mean and needn't be a level. Weight in a distant band can pull a mark far out, and the centre too.", "The U lowers the filled states of the shell that it acts on and raises the empty ones, so these figures depend on its size.", "The shares of the highest filled and the lowest empty state are means over any states that are degenerate with them. Those within 0.3 eV can differ, since a flatter band nearby can outweigh that state.", "The rest of the states lies in shells that aren't named, such as most elements' outer s, or in no orbital, as between the atoms. Most metals' empty p shells aren't projected on, so their neighbours' counts and shares take in part of that weight.", "The remaining notes are on the crystal's structure and ground state.", "In our tests on oxides of divalent Mn or Ni, the gap in r²SCAN with a U was mostly too narrow, by up to 1.8 eV.", "r²SCAN+U can choose the wrong magnetic order, or give one to a crystal that really has none."], "values": {"filled_shells": {"Ni 3d": {"electrons_per_atom": 8.2, "centre_eV": -2.06, "lower_mark_eV": -4.8, "upper_mark_eV": -0.4}, "S 3p": {"electrons_per_atom": 1.2, "centre_eV": -6.39, "lower_mark_eV": -7.1, "upper_mark_eV": -3.3}, "O 2p": {"electrons_per_atom": 5.0, "centre_eV": -3.1, "lower_mark_eV": -7.1, "upper_mark_eV": -0.5}, "F 2p": {"electrons_per_atom": 5.8, "centre_eV": -3.14, "lower_mark_eV": -5.1, "upper_mark_eV": -0.9}}, "shares_within_0.3_eV_of_the_valence_band_top_percent": {"O 2p": 58, "Ni 3d": 30, "F 2p": 10, "the rest": 1}, "shares_within_0.3_eV_of_the_conduction_band_bottom_percent": {"Ni 3d": 88, "O 2p": 6, "S 3p": 1, "the rest": 4}, "shares_of_the_highest_filled_state_percent": {"Ni 3d": 44, "O 2p": 34, "F 2p": 21, "the rest": 1}, "shares_of_the_lowest_empty_state_percent": {"Ni 3d": 88, "O 2p": 6, "S 3p": 1, "the rest": 5}}, "structure": {"cell": {"a": 6.593, "b": 8.536, "c": 7.094, "beta": 114.74}, "sites": [["Na", "4e", 0, 0.3365, 0.25], ["Ni", "4a", 0, 0, 0], ["S", "4e", 0, 0.6824, 0.25], ["O", "8f", 0.1068, 0.2186, 0.6447], ["O", "8f", 0.1682, 0.4206, 0.906], ["F", "4e", 0, 0.0864, 0.25]], "relaxed_in": "r²SCAN+U (U = 2.4 eV on Ni)", "starting_structure": "a calculated one from the Materials Cloud three-dimensional crystals database, as copied in the data set Massive Atomic Diversity"}, "ground_state": {"method": "r²SCAN+U", "program": "our DFT code", "energy_above_hull_meV_per_atom": 0, "magnetic_order": "antiferromagnetic"}, "run_times": {"this_property": ["Our DFT code, r²SCAN+U single point with density of states (32 atoms, 60 k-points, 630-point k-mesh for the density of states, spin-polarised): 68 s on 16 vCPUs (AMD EPYC)."]}}